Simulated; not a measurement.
{"formula": "ThCu2Si2", "space_group": "I4/mmm", "property": "electron–phonon coupling and superconductivity", "method": {"name": "Harmonic phonons and their coupling to the electrons by linear response in PBEsol, with spin–orbit coupling, and then the isotropic Eliashberg equations, with an assumed μ* of 0.13, the conventional value (arXiv:cond-mat/9604124), which we take at the phonons' root mean square energy", "program": "dft", "known_error": "In our tests on 11 heavy superconductors it gave 0.4 to 3.4 times the measured transition temperatures, and typically 0.8 times."}, "notes": ["The mesh of phonons stands for a supercell 12 Å wide. The electrons' smearing of 0.4 eV, with which the phonons were calculated, can hide a weak charge-density wave. For the sums over the Fermi surface, the phonons and their coupling were interpolated onto a much denser mesh.", "A transition temperature of zero means that none was found down to 0.1 K.", "It's in PBEsol since we don't run r²SCAN's linear response with spin–orbit coupling."], "caution": "Some of these results are doubtful; see the notes after them.", "values": {"electron_phonon_coupling_lambda": 0.25, "lambda_by_the_element_that_moves": {"Th": 0.07, "Cu": 0.1, "Si": 0.07}, "three_lowest_branches_share_of_lambda_percent": 36, "most_strongly_coupled_share_of_the_zone_that_gives_half_of_lambda_percent": 28, "superconducting_temperature_K": 0.0, "superconducting_temperature_at_other_mu_star_K": {"0.10": 0, "0.16": 0}, "superconducting_temperature_anisotropic_K": 0.0, "sommerfeld_coefficient_with_phonon_enhancement_mJ_per_K2_per_mol_of_formula_units": 3.9, "states_of_both_spins_at_fermi_level_per_eV_per_atom": 0.27, "plasma_energy_eV": 3.6, "root_mean_square_fermi_speed_1e6_m_per_s": 0.55, "coupling_weighted_logarithmic_mean_phonon_energy_meV": 16, "coupling_weighted_root_mean_square_phonon_energy_meV": 24, "lambda_times_mean_square_phonon_energy_meV2": 140, "phonon_energy_below_which_half_of_lambda_lies_meV": 13, "highest_phonon_energy_meV": 52}, "structure": {"cell": {"a": 4.118, "c": 9.747}, "sites": [["Th", "2a", 0, 0, 0], ["Cu", "4d", 0, 0.5, 0.25], ["Si", "4e", 0, 0, 0.3773]], "relaxed_in": "r²SCAN", "starting_structure": "a calculated one from the Materials Project"}, "ground_state": {"method": "r²SCAN", "program": "dft", "energy_above_hull_meV_per_atom": 0, "magnetic_order": "none"}, "notes_on_the_results": {"notes": ["The values aren't for the structure given, but for the one to which it relaxes again in PBEsol without spin–orbit coupling, where its volume is 2.2% smaller.", "With an eighth of the points on the mesh for the Fermi surface, λ comes out 1% lower. The full mesh's density of states is within 3% of the converged one. The phonons' own mesh wasn't refined. At q = (0.5, 0, 0.5) in the reciprocal axes of the cell that is given, where a distortion would double the primitive cell, the phonons are merely interpolated, so an instability there could be missed.", "The remaining notes are on the crystal's structure and ground state.", "Learned potentials relaxed some other structures of this formula and put them higher, and DFT didn't calculate them, so one may still be lower."]}, "run_times": {"this_property": ["PBEsol single point, 2 runs (5 atoms): 6 s (128 k-points) and 9 s (1,125 k-points) on 4 vCPUs (Intel Xeon).", "PBEsol relaxation (5 atoms, 512 k-points, 6 steps): 10 s on 4 vCPUs (Intel Xeon).", "PBEsol+SOC DFPT electron–phonon coupling with its ground state, Boltzmann resistivity and Eliashberg equations (5 atoms, 432 k-points, 16-point q-mesh, 16,000-point fine k- and q-mesh): 90 min on 60 vCPUs (AMD EPYC).", "Together these used 90 vCPU-hours."]}}